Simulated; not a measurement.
{"series": "Responses to fields and strains: Fluorite oxides with 2 Sc on cation sites and 1 anion vacancy, in a cell of 32 formula units, as a (001) film at +3% strain", "what_changes": "the host", "about": "These values are gathered from the members' own records, and the series may have further members that aren't given here. A pair of members is compared in the methods that have both. The methods disagree on it if two put it in opposite orders, each by more than any stated margin, and it's otherwise too close to tell if one is within that margin. Signs are counted likewise. A percentage is null where the mean size is within the margin. Agreement between methods doesn't show that they're right.", "quantities": [{"quantity": "the polar phase's static permittivity normal to the film", "methods_and_checks": ["DFT, for one domain at 0 K, from structures that the learned potential PET-MAD proposed. Each functional has its own relaxations. Against measurements, the static permittivity of stress-free cells in r²SCAN+rVV10 had errors of −31 to +145% (8 values) in HfO2 and its alloys and −11 to +27% (6 values) in ZrO2 and its alloys."], "members": [{"member": "Hf0.5Zr0.5O2", "r²SCAN+rVV10": 27.3, "r²SCAN": 29.1, "PBEsol": 28.5, "LDA": 26.0}, {"member": "HfO2", "r²SCAN+rVV10": 25.2, "r²SCAN": 27.7, "PBEsol": 26.6, "LDA": 24.1}, {"member": "ZrO2", "r²SCAN+rVV10": 30.3, "r²SCAN": 32.0, "PBEsol": 31.4, "LDA": 28.5}], "agreement": {"margin": 0.3, "all methods": {"on_each_member's_sign": {"agree": 3, "disagree": 0}, "on_each_pair's_order": {"agree": 3, "disagree": 0}}, "r²SCAN against r²SCAN+rVV10": {"on_each_member's_sign": {"agree": 3, "disagree": 0}, "on_each_pair's_order": {"agree": 3, "disagree": 0}, "mean_difference": 2.0, "mean_absolute_difference_as_percent_of_the_mean_size": 7.2, "mean_absolute_difference_in_changes_between_members_as_percent_of_their_mean_size": 15.7}, "PBEsol against r²SCAN+rVV10": {"on_each_member's_sign": {"agree": 3, "disagree": 0}, "on_each_pair's_order": {"agree": 3, "disagree": 0}, "mean_difference": 1.23, "mean_absolute_difference_as_percent_of_the_mean_size": 4.5, "mean_absolute_difference_in_changes_between_members_as_percent_of_their_mean_size": 5.9}, "LDA against r²SCAN+rVV10": {"on_each_member's_sign": {"agree": 3, "disagree": 0}, "on_each_pair's_order": {"agree": 3, "disagree": 0}, "mean_difference": -1.4, "mean_absolute_difference_as_percent_of_the_mean_size": 5.1, "mean_absolute_difference_in_changes_between_members_as_percent_of_their_mean_size": 13.7}}}, {"quantity": "the polar phase's e33, in C/m²", "methods_and_checks": ["DFT, for one domain at 0 K, from structures that the learned potential PET-MAD proposed. Each functional has its own relaxations. Signs are for an axis along the polarisation, as counted from the fluorite structure. This quantity wasn't checked against measurements in HfO2 or ZrO2."], "members": [{"member": "Hf0.5Zr0.5O2", "r²SCAN+rVV10": -2.29, "r²SCAN": -2.42, "PBEsol": -2.27, "LDA": -2.28}, {"member": "HfO2", "r²SCAN+rVV10": -2.34, "r²SCAN": -2.71, "PBEsol": -2.33, "LDA": -2.21}, {"member": "ZrO2", "r²SCAN+rVV10": -2.36, "r²SCAN": -2.39, "PBEsol": -2.34, "LDA": -2.41}], "agreement": {"margin": 0.015, "all methods": {"on_each_member's_sign": {"agree": 3, "disagree": 0}, "on_each_pair's_order": {"agree": 0, "disagree": 3}}, "r²SCAN against r²SCAN+rVV10": {"on_each_member's_sign": {"agree": 3, "disagree": 0}, "on_each_pair's_order": {"agree": 1, "disagree": 2}, "mean_difference": -0.177, "mean_absolute_difference_as_percent_of_the_mean_size": 7.6, "mean_absolute_difference_in_changes_between_members_as_percent_of_their_mean_size": 485.7}, "PBEsol against r²SCAN+rVV10": {"on_each_member's_sign": {"agree": 3, "disagree": 0}, "on_each_pair's_order": {"agree": 2, "disagree": 0, "too_close_to_tell": 1}, "mean_difference": 0.0167, "mean_absolute_difference_as_percent_of_the_mean_size": 0.7, "mean_absolute_difference_in_changes_between_members_as_percent_of_their_mean_size": 14.3}, "LDA against r²SCAN+rVV10": {"on_each_member's_sign": {"agree": 3, "disagree": 0}, "on_each_pair's_order": {"agree": 2, "disagree": 1}, "mean_difference": 0.03, "mean_absolute_difference_as_percent_of_the_mean_size": 2.7, "mean_absolute_difference_in_changes_between_members_as_percent_of_their_mean_size": 257.1}}}, {"quantity": "the polar phase's d33 with its plane clamped, in pm/V", "methods_and_checks": ["DFT, for one domain at 0 K, from structures that the learned potential PET-MAD proposed. Each functional has its own relaxations. Signs are for an axis along the polarisation, as counted from the fluorite structure. This quantity wasn't checked against measurements in HfO2 or ZrO2."], "members": [{"member": "Hf0.5Zr0.5O2", "note": "Its own record lists a doubt. The polar phase's softest strain has a modulus of 47 GPa in r²SCAN+rVV10, 29 GPa in r²SCAN, 43 GPa in PBEsol and 60 GPa in LDA, so the constants d that involve it are uncertain.", "r²SCAN+rVV10": -6.82, "r²SCAN": -7.35, "PBEsol": -7.06, "LDA": -6.82}, {"member": "HfO2", "note": "Its own record lists a doubt. The polar phase's softest strain has a modulus of 48 GPa in r²SCAN+rVV10, 27 GPa in r²SCAN, 43 GPa in PBEsol and 62 GPa in LDA, so the constants d that involve it are uncertain.", "r²SCAN+rVV10": -6.84, "r²SCAN": -8.3, "PBEsol": -7.14, "LDA": -6.44}, {"member": "ZrO2", "note": "Its own record lists a doubt. The polar phase's softest strain has a modulus of 42 GPa in r²SCAN+rVV10, 25 GPa in r²SCAN, 39 GPa in PBEsol and 57 GPa in LDA, so the constants d that involve it are uncertain.", "r²SCAN+rVV10": -7.26, "r²SCAN": -7.43, "PBEsol": -7.48, "LDA": -7.47}], "agreement": {"margin": 0.05, "all methods": {"on_each_member's_sign": {"agree": 3, "disagree": 0}, "on_each_pair's_order": {"agree": 1, "disagree": 2}}, "r²SCAN against r²SCAN+rVV10": {"on_each_member's_sign": {"agree": 3, "disagree": 0}, "on_each_pair's_order": {"agree": 1, "disagree": 1, "too_close_to_tell": 1}, "mean_difference": -0.72, "mean_absolute_difference_as_percent_of_the_mean_size": 10.3, "mean_absolute_difference_in_changes_between_members_as_percent_of_their_mean_size": 293.2}, "PBEsol against r²SCAN+rVV10": {"on_each_member's_sign": {"agree": 3, "disagree": 0}, "on_each_pair's_order": {"agree": 2, "disagree": 0, "too_close_to_tell": 1}, "mean_difference": -0.253, "mean_absolute_difference_as_percent_of_the_mean_size": 3.6, "mean_absolute_difference_in_changes_between_members_as_percent_of_their_mean_size": 18.2}, "LDA against r²SCAN+rVV10": {"on_each_member's_sign": {"agree": 3, "disagree": 0}, "on_each_pair's_order": {"agree": 2, "disagree": 0, "too_close_to_tell": 1}, "mean_difference": 0.0633, "mean_absolute_difference_as_percent_of_the_mean_size": 2.9, "mean_absolute_difference_in_changes_between_members_as_percent_of_their_mean_size": 138.6}}}, {"quantity": "the monoclinic phase's static permittivity normal to the film, with its long axis (when stress-free) in the film's plane and its twofold axis in the film's plane", "methods_and_checks": ["DFT, for one domain at 0 K, from structures that the learned potential PET-MAD proposed. Each functional has its own relaxations. Against measurements, the static permittivity of stress-free cells in r²SCAN+rVV10 had errors of −31 to +145% (8 values) in HfO2 and its alloys and −11 to +27% (6 values) in ZrO2 and its alloys."], "members": [{"member": "Hf0.5Zr0.5O2", "r²SCAN+rVV10": 20.3, "r²SCAN": 20.7, "PBEsol": 21.4, "LDA": 20.3}, {"member": "HfO2", "r²SCAN+rVV10": 19.1, "r²SCAN": 19.5, "PBEsol": 20.2, "LDA": 19.4}, {"member": "ZrO2", "r²SCAN+rVV10": 21.4, "r²SCAN": 21.9, "PBEsol": 22.5, "LDA": 21.2}], "agreement": {"margin": 0.2, "all methods": {"on_each_member's_sign": {"agree": 3, "disagree": 0}, "on_each_pair's_order": {"agree": 3, "disagree": 0}}, "r²SCAN against r²SCAN+rVV10": {"on_each_member's_sign": {"agree": 3, "disagree": 0}, "on_each_pair's_order": {"agree": 3, "disagree": 0}, "mean_difference": 0.433, "mean_absolute_difference_as_percent_of_the_mean_size": 2.1, "mean_absolute_difference_in_changes_between_members_as_percent_of_their_mean_size": 4.3}, "PBEsol against r²SCAN+rVV10": {"on_each_member's_sign": {"agree": 3, "disagree": 0}, "on_each_pair's_order": {"agree": 3, "disagree": 0}, "mean_difference": 1.1, "mean_absolute_difference_as_percent_of_the_mean_size": 5.4, "mean_absolute_difference_in_changes_between_members_as_percent_of_their_mean_size": 0.0}, "LDA against r²SCAN+rVV10": {"on_each_member's_sign": {"agree": 3, "disagree": 0}, "on_each_pair's_order": {"agree": 3, "disagree": 0}, "mean_difference": 0.0333, "mean_absolute_difference_as_percent_of_the_mean_size": 0.8, "mean_absolute_difference_in_changes_between_members_as_percent_of_their_mean_size": 21.7}}}]}